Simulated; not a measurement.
{"formula": "ZrCo2Cu", "space_group": "P4/mmm", "property": "magnetic ground state among collinear orders", "method": {"name": "r²SCAN", "program": "dft", "known_error": "On metals of V to Ni other than oxides and halides in our tests, it told rightly whether a magnet has a net moment or is an antiferromagnet in 82 of 96, made strong magnets' net moments 14% too large on average, and gave moments to 13 of 22 that have no magnetic order. Its competing phases and elements may have used any of our builds. Put on one zero, their energies agreed within 0.13 meV per atom in nine of ten, but about one magnetic run in fifty ended in another state."}, "notes": ["The moments are spins alone, and a site's is that within a sphere whose radius is about 0.4 of its atom's shortest bond.", "Moments that are too large can reverse the polarisation's sign, as they do in iron.", "r²SCAN puts the magnetic metals Cr, Fe and Co too low in energy beside many of their compounds, so one that has been made can seem unstable, most of all where that element is among its competing phases.", "In our tests r²SCAN made most magnetic metals' net moments too large, a few by over half. A weak moment can be several times too large, and even a large one may not be real."], "caution": "Some of these results are doubtful; see the notes after them.", "structure": {"cell": {"a": 3.847, "c": 3.528}, "sites": [["Zr", "1a", 0, 0, 0], ["Co", "2e", 0, 0.5, 0.5], ["Cu", "1c", 0.5, 0.5, 0]], "relaxed_in": "r²SCAN", "starting_structure": "a calculated one from the Alexandria database"}, "values": {"magnetic_order": "ferromagnetic", "kind_of_order_is_decided_in_this_method": true, "net_moment_μB_per_formula_unit": 0.82, "magnetisation_T": 0.18, "site_moments_μB": {"Zr": -0.23, "Co": 0.74, "Cu": -0.04}, "spin_polarisation_at_fermi_level_percent": -84, "list_of_orders": [{"order": "parallel spins", "energy_meV_per_magnetic_atom": 0}, {"order": "spins opposed in none of the Co–Co pairs at 2.72 Å, half at 3.53 Å and none at 3.85 Å (0.9 μB on Co)", "energy_meV_per_magnetic_atom": 6.2}, {"order": "spins opposed in none of the Co–Co pairs at 2.72 Å, all at 3.53 Å and none at 3.85 Å (1.0 μB on Co)", "energy_meV_per_magnetic_atom": 26}, {"order": "spins opposed in half of the Co–Co pairs at 2.72 Å, none at 3.53 Å and half at 3.85 Å", "energy_meV_per_magnetic_atom": 40}, {"order": "spins opposed in all of the Co–Co pairs at 2.72 Å, none at 3.53 Å and none at 3.85 Å (0.6 μB on Co)", "energy_meV_per_magnetic_atom": 73}]}, "ground_state": {"method": "r²SCAN", "program": "dft", "energy_above_hull_meV_per_atom": 194}, "notes_on_the_results": {"notes": ["By their coarse meshes of k-points, the list's energies can be several meV off.", "The polarisation is averaged over about 0.1 eV, and is negative since it favours the minority spin.", "This is the lowest state found from 11 collinear starts. The list's distances and energies, per Co, are from rougher runs with fewer k-points, on the structure relaxed from parallel spins. With the two compared states relaxed and with the full k-points, the best other state lies 5.1 meV per Co higher. The best other state turns over less often than the simplest orders do, as with two layers up and two down, or unevenly, as with one spin in four. Against parallel spins, the lowest of the simplest lies at +26 meV per Co with the full k-points. The list leaves out further states, from +44 up."]}}